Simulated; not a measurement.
{"formula": "IrAg2Sn8", "space_group": "P-1", "property": "plasma frequency and Fermi velocity", "method": {"name": "r²SCAN", "program": "The DFT code and BoltzTraP2 26.3.1", "known_error": "In our tests on 28 metals, its plasma frequencies missed the measured ones by 13% in the median and were mostly too high, most of all in the magnets Fe and FeSn, at 1.7 and 2.6 times the measured."}, "notes": ["BoltzTraP2 interpolated the bands from 8186 irreducible k-points. The sums over the Fermi surface are at 300 K, without spin–orbit coupling. The plasma frequency is Drude's, unscreened. All electrons are taken to have one mean free path λ, which isn't calculated. Correlations that make electrons heavier are left out.", "The remaining notes are on the crystal's structure and ground state.", "r²SCAN puts grey tin, the reference for Sn, about 0.1 eV per atom too far below white tin, the metal (against the real difference in Mehl et al., arXiv:2010.07168). So a metal's formation energy can be about 0.1 eV too high for each Sn atom, as our fit to measured intermetallics also finds, with a wide scatter. That changes its energy above the hull only where elemental Sn is a competing phase."], "values": {"plasma_frequency_eV": 3.66, "rms_fermi_velocity_1e5_m_per_s": 5.76, "resistivity_times_mean_free_path_1e-16_ohm_m2": 22.7, "lowest_plasma_frequency_eV": 2.94, "highest_plasma_frequency_eV": 4.26, "resistivity_times_mean_free_path_along_best_axis_1e-16_ohm_m2": 17.5, "resistivity_times_mean_free_path_along_worst_axis_1e-16_ohm_m2": 32.5}, "structure": {"cell": {"a": 4.605, "b": 7.592, "c": 8.218, "alpha": 81.34, "beta": 88.62, "gamma": 88.57}, "sites": [["Ir", "1a", 0, 0, 0], ["Ag", "2i", 0.4226, 0.1881, 0.4644], ["Sn", "2i", 0.0736, 0.9009, 0.3346], ["Sn", "2i", 0.0885, 0.3613, 0.9059], ["Sn", "2i", 0.4252, 0.5438, 0.3182], ["Sn", "2i", 0.4876, 0.8597, 0.8731]], "relaxed_in": "r²SCAN", "starting_structure": "a calculated one from the Alexandria database"}, "ground_state": {"method": "r²SCAN", "program": "dft", "energy_above_hull_meV_per_atom": 132, "magnetic_order": "none"}, "notes_on_the_results": {"notes": ["The plasma frequency is 4.26 eV at 8° from [101], 3.67 at 13° from [1−10] and 2.94 at 26° from [110], with a root mean square of 3.66. On their own k-mesh, these sums have 0.40 states per eV and atom at the Fermi level.", "The resistivity times λ is 17.5 × 10⁻¹⁶ Ω m² at 8° from [101], 22.5 at 19° from [1−10] and 32.5 at 24° from [110], with a harmonic mean of 22.7."]}, "run_times": {"this_property": ["r²SCAN single point with band energies, 15 runs (11 atoms, 168 k-points): from 17 s (bands at 379 k-points) to 99 s (bands at 1,364 k-points) on 16 vCPUs, summing to 14 min.", "BoltzTraP2, band interpolation and Boltzmann transport, 4 runs (11 atoms, 5 bands): from 3 s (136 irreducible k-points) to 36 s (2,891 irreducible k-points) on 4 vCPUs (Intel Xeon), summing to 48 s.", "BoltzTraP2, band interpolation and Boltzmann transport (11 atoms, 5 bands, 8,186 irreducible k-points): 2.8 min on 32 vCPUs (AMD EPYC).", "Together these used 5.3 vCPU-hours."]}}